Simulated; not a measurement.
{"formula": "BiVO(PO4)", "space_group": "P-1", "property": "electronic permittivity and Born charges", "method": {"name": "HSE06 perturbation theory, with the ions held, on the structure from r²SCAN+U (U = 1 eV on V), in its magnetic order", "program": "dft", "known_error": "In our tests of HSE06 on 15 magnetic insulators, beside four in which it gave no value or didn't finish, the electronic permittivity was typically 6% from the measured one, and no crystal's mean error was much over 10%, except in two compounds of Eu, whose values were 20 and 51% too high."}, "notes": ["The indices and the reflectance, at normal incidence, hold well below the gap and above the vibrations, and the polarisability is by Clausius and Mossotti's relation. A single permittivity is a mean over directions, and the single index and the reflectance follow from the mean electronic permittivity. The principal indices are listed lowest first, and the birefringence is their spread.", "Tensors have x along a and y in the plane of a and b, and a Born tensor is that of the atom at its site's listed position, with a row for each direction of the field. An element's sites are numbered in the structure's order.", "The structure's stability wasn't tested in HSE06.", "The values leave out spin–orbit coupling.", "The remaining notes are on the crystal's structure and ground state.", "In our tests on oxides, the gap in r²SCAN with a U missed measured ones by 0.5 eV on average, and was about as often too wide as too narrow.", "With spin–orbit coupling a gap in r²SCAN+U is usually too narrow, so it needn't be nearer the real one than the gap without.", "r²SCAN+U can choose the wrong magnetic order, or give one to a crystal that really has none."], "caution": "Some of these results are doubtful; see the notes after them.", "structure": {"cell": {"a": 5.34, "b": 6.65, "c": 6.715, "alpha": 110.56, "beta": 106.6, "gamma": 98.07}, "sites": [["Bi", "2i", 0.1093, 0.2748, 0.0474], ["V", "2i", 0.3279, 0.863, 0.7292], ["P", "2i", 0.3383, 0.3198, 0.6181], ["O", "2i", 0.1058, 0.2754, 0.3952], ["O", "2i", 0.2384, 0.168, 0.7249], ["O", "2i", 0.262, 0.9973, 0.0456], ["O", "2i", 0.4022, 0.7215, 0.4199], ["O", "2i", 0.4004, 0.5683, 0.7859]], "relaxed_in": "r²SCAN+U (U = 1 eV on V)", "starting_structure": "a calculated one from the Open Quantum Materials Database"}, "values": {"electronic_permittivity": 3.98, "refractive_index": 2.0, "principal_refractive_indices": [1.947, 2.005, 2.035], "birefringence": 0.088, "reflectance_below_the_gap": 0.111, "electronic_polarisability_Å3_per_formula_unit": 12.3, "electronic_permittivity_tensor": [[4.04, 0.07, -0.05], [0.07, 4.1, 0.04], [-0.05, 0.04, 3.81]], "born_charges_e": [{"site": "Bi", "mean": 4.06, "tensor": [[4.04, 0.76, -0.27], [1.07, 4.06, 0.04], [-0.34, 0.19, 4.09]]}, {"site": "V", "mean": 2.03, "tensor": [[2.34, -0.32, -0.08], [-0.32, 1.79, 0.21], [-0.03, 0.16, 1.94]]}, {"site": "P", "mean": 3.97, "tensor": [[3.31, 0.79, 0.23], [0.19, 4.13, 0.04], [0.28, -0.55, 4.46]]}, {"site": "O1", "mean": -2.09, "tensor": [[-1.74, -0.23, -0.47], [-0.15, -1.22, 0.37], [-0.68, 0.65, -3.29]]}, {"site": "O2", "mean": -2.06, "tensor": [[-1.58, -0.6, 0.8], [-0.45, -2.43, 0.76], [0.89, 0.89, -2.18]]}, {"site": "O3", "mean": -2.04, "tensor": [[-2.18, -0.18, -0.2], [-0.2, -2.6, -0.36], [-0.18, -0.54, -1.33]]}, {"site": "O4", "mean": -1.83, "tensor": [[-2.26, 0.06, 0.34], [0.02, -1.35, -0.29], [0.35, -0.08, -1.89]]}, {"site": "O5", "mean": -2.03, "tensor": [[-1.92, -0.29, -0.36], [-0.14, -2.37, -0.77], [-0.3, -0.73, -1.81]]}]}, "ground_state": {"method": "r²SCAN+U", "program": "dft", "energy_above_hull_meV_per_atom": 67, "magnetic_order": "antiferromagnetic"}, "notes_on_the_results": {"notes": ["Where the gap without exact exchange is narrow or closed, as it is here, HSE06's electronic permittivity can be far off. In our test on PbS, as HSE06 relaxed it, it was 24% too low."]}, "run_times": {"this_property": ["HSE06 single point (16 atoms, 36 k-points, spin-polarised): 31 s on 16 vCPUs (AMD EPYC).", "HSE06 DFPT permittivity and Born charges with their ground state (16 atoms, 36 k-points, further k-points of its own for the field's response, spin-polarised): 3.3 min on 32 vCPUs (AMD EPYC).", "Together these used 1.9 vCPU-hours."]}}